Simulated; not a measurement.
{"formula": "AuGeAs", "space_group": "C2", "property": "relaxed structure and formation energy", "method": {"name": "r²SCAN", "program": "our DFT code", "known_error": "On compounds other than oxides and halides in our tests, it missed measured formation enthalpies by 0.06 eV per atom and volumes by 1.6% on average. Its competing phases and elements may have used one too. Put on one zero, their energies agreed within 0.13 meV per atom in nine of ten, but about one magnetic run in fifty ended in another state."}, "notes": ["A learned potential took the relaxation's first steps, and DFT finished it. No distortion of lower symmetry was looked for, except any that an order of spins or orbitals brings, so the crystal may be unstable against one.", "The values with spin–orbit coupling rest on a further run, with no atom moved. All the others leave it out. In our tests on six compounds, our DFT code and VASP differed by 0.01 eV per atom on average in the coupling's effect on the formation energy.", "The hull is built from a list of measured and predicted phases of these elements, in the same method. Most of those were relaxed by a learned potential and then loosely by DFT, which in a few left the potential's cell as it was.", "In our tests the cohesive energies of 22 transition metals missed by 0.4 eV per atom on average, and a compound carries its elements' errors in proportion.", "The formation energy is relative to fcc Au, diamond Ge and black As (not its usual form).", "The relaxed crystal is itself among the listed phases, one from the Materials Project."], "caution": "Some of these results are doubtful; see the notes after them.", "values": {"formation_energy_eV_per_atom": -0.095, "energy_above_hull_meV_per_atom": 36, "cohesive_energy_eV_per_atom": 3.49, "band_gap_eV": 0.26, "gap_is_direct": false, "least_direct_gap_eV": 0.56, "density_g_per_cm3": 8.76, "volume_Å3_per_atom": 21.77, "magnetic_order": "none", "formation_energy_with_spin_orbit_eV_per_atom": -0.108, "band_gap_with_spin_orbit_eV": 0.27, "least_direct_gap_with_spin_orbit_eV": 0.54, "dimensions_of_bonding": 3, "is_polar": true, "nearest_neighbours_Å": {"As–As": 2.45, "Ge–As": 2.46, "Au–Ge": 2.48}, "neighbours": {"Au": "2 Ge at 2.48 and 2.50 Å and 2 As at 2.53 Å [AuGe₂As₂ square; 1 more As at 3.75 Å]", "Ge": "1 As at 2.46 Å, 1 Ge at 2.47 Å and 2 Au at 2.48 and 2.50 Å [2 more As at 3.48 to 3.55 Å]", "As": "1 As at 2.45 Å, 1 Ge at 2.46 Å and 2 Au at 2.53 Å"}, "shortest_distances_of_other_pairs_Å": {"Au–Au": 3.53}, "lowest_mixture_of_other_formulas": [{"formula": "GeAs", "space_group": "C2/m", "share_of_atoms": 0.667, "formation_energy_eV_per_atom": -0.061, "structure_is_from": "the Materials Project"}, {"formula": "Au", "share_of_atoms": 0.333}], "energy_above_that_mixture_meV_per_atom": -54}, "structure": {"cell": {"a": 7.51, "b": 6.267, "c": 6.338, "beta": 118.85}, "sites": [["Au", "4c", 0.2486, 0, 0.2468], ["Ge", "4c", 0.1858, 0.3693, 0.0791], ["As", "4c", 0.1853, 0.1255, 0.5851]], "relaxed_in": "r²SCAN", "before_relaxation": {"source": "a calculated one from the Materials Project", "space_group": "C2", "cell": {"a": 7.502, "b": 6.269, "c": 6.339, "beta": 118.74}, "sites": [["Au", "4c", 0.2489, 0, 0.2471], ["Ge", "4c", 0.1861, 0.3693, 0.0792], ["As", "4c", 0.1856, 0.1259, 0.5851]]}}, "notes_on_the_results": {"notes": ["With a gap as narrow as this crystal's, r²SCAN can put the wrong valley lowest, as it does in Ge.", "The crystal lies 36 meV per atom above another structure of this formula, one from our own calculations in space group Cc. That structure has a formation energy of −0.131 eV per atom and 21.7 Å³ per atom, and is listed with 6 atoms in its primitive cell. On its own mesh of k-points, that structure's gap is 0.4 eV in r²SCAN (a full calculation, which looks between those k-points, may find it up to 1 eV narrower, or closed).", "No moments survive from a start with parallel spins.", "The band gap is indirect, from a point near k = (0.6, 0, −0.33) to a point near k = (0.34, 0.43, −0.54). The least direct gap lies at a point near k = (0.38, 0.47, −0.5). Here k is in the reciprocal axes of the conventional cell.", "In r²SCAN, a gap as narrow as this crystal's is often half the real one, or less."]}, "run_times": {"relaxation_and_ground_state": ["Our DFT code, r²SCAN single point, 4 runs (6 atoms): from 8 s (100 k-points) to 22 s (75 k-points, spin-polarised) on 4 vCPUs, summing to 59 s.", "Our DFT code, r²SCAN relaxation (6 atoms, 144 k-points, 7 steps): 15 s on 4 vCPUs (AMD EPYC 9R45).", "Our DFT code, r²SCAN single point with band energies (6 atoms, 175 k-points, bands at 286 k-points): 30 s on 16 vCPUs (AMD EPYC).", "Our DFT code, r²SCAN single point with band energies, 3 runs (6 atoms, 175 k-points): from 10 s (bands at 60 k-points) to 18 s (bands at 64 k-points) on 4 vCPUs, summing to 42 s.", "Our DFT code, r²SCAN+SOC single point with band energies (6 atoms, 100 k-points, bands at 15 k-points): 10 s on 16 vCPUs (AMD EPYC).", "Together these used 18 vCPU-minutes."]}}